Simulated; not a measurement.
{"formula": "Zr4Al2S", "space_group": "C2/m", "property": "relaxed structure and formation energy", "method": {"name": "r²SCAN", "program": "dft", "known_error": "On alloys and other crystals with few anions or none in our tests, it missed measured formation enthalpies by 0.05 eV per atom and volumes by 1.5% on average. Its competing phases and elements may have used one too. Put on one zero, their energies agreed within 0.13 meV per atom in nine of ten, but about one magnetic run in fifty ended in another state."}, "notes": ["A learned potential took the relaxation's first steps, and DFT finished it. No distortion of lower symmetry was looked for, except any that an order of spins or orbitals brings, so the crystal may be unstable against one.", "The hull is built from a list of measured and predicted phases of these elements, in the same method. Most of those were relaxed by a learned potential and then loosely by DFT, which in a few left the potential's cell as it was.", "In our tests the cohesive energies of 22 transition metals missed by 0.4 eV per atom on average, and a compound carries its elements' errors in proportion.", "The states at the Fermi level are averaged over about 0.1 eV.", "A label such as Zr1 counts that element's sites, in the structure's order.", "Our list of phases has no other structure of this formula, so none was compared."], "values": {"formation_energy_eV_per_atom": -0.835, "energy_above_hull_meV_per_atom": 41, "cohesive_energy_eV_per_atom": 5.53, "band_gap_eV": 0.0, "states_at_fermi_level_per_eV_per_atom": 0.63, "unenhanced_sommerfeld_coefficient_mJ_per_K2_per_mol_of_atoms": 1.48, "density_g_per_cm3": 5.34, "volume_Å3_per_atom": 20.03, "magnetic_order": "none", "dimensions_of_bonding": 3, "is_polar": false, "nearest_neighbours_Å": {"Zr–S": 2.49, "Al–Al": 2.55}, "neighbours": {"Zr1": "1 S at 2.55 Å, 5 Al (2 at 2.92, 2 at 3.01 and 1 at 3.32 Å) and 10 Zr at 3.34 to 3.89 Å", "Zr2": "2 S at 2.49 Å (96° apart), 3 Al (2 at 2.83 and 1 at 2.97 Å) and 10 Zr at 3.18 to 3.78 Å", "Al": "1 Al at 2.55 Å and 7 Zr at 2.83 to 3.01 Å", "S": "6 Zr (4 at 2.49 and 2 at 2.55 Å) [SZr₆ octahedron, angles 84 to 96°]"}, "lowest_mixture_of_other_formulas": [{"formula": "Zr4Al3", "space_group": "P6/mmm", "share_of_atoms": 0.625, "formation_energy_eV_per_atom": -0.512, "structure_is_from": "the Materials Project"}, {"formula": "ZrS", "space_group": "P-6m2", "share_of_atoms": 0.214, "formation_energy_eV_per_atom": -1.859, "structure_is_by_analogy": true}, {"formula": "Zr6AlS2", "space_group": "Pnnm", "share_of_atoms": 0.161, "formation_energy_eV_per_atom": -0.977, "structure_is_by_analogy": true}], "energy_above_that_mixture_meV_per_atom": 41}, "structure": {"cell": {"a": 11.359, "b": 3.685, "c": 8.109, "beta": 124.29}, "sites": [["Zr", "4i", 0.102, 0, 0.3718], ["Zr", "4i", 0.3322, 0, 0.936], ["Al", "4i", 0.3783, 0, 0.3344], ["S", "2a", 0, 0, 0]], "relaxed_in": "r²SCAN", "before_relaxation": {"source": "a calculated one from the Alexandria database", "space_group": "C2/m", "cell": {"a": 11.312, "b": 3.717, "c": 8.102, "beta": 124.05}, "sites": [["Zr", "4i", 0.1024, 0, 0.3721], ["Zr", "4i", 0.3313, 0, 0.9348], ["Al", "4i", 0.3775, 0, 0.335], ["S", "2a", 0, 0, 0]]}}, "notes_on_the_results": {"notes": ["The formation energy is relative to ω-Zr (lower in r²SCAN than its usual form), fcc Al and orthorhombic S₈.", "The relaxed crystal is itself among the listed phases, one from Alexandria.", "No lower state came from starting with parallel or opposed spins."]}, "run_times": {"relaxation_and_ground_state": ["The learned potential PET-MAD, first guess at the structure, which DFT may not use (7 atoms): 15 s on 4 vCPUs (AMD EPYC).", "r²SCAN single point, 8 runs (7 atoms): from 5 s (240 k-points, light settings) to 14 s (240 k-points, spin-polarised, light settings) on 4 vCPUs, summing to 79 s.", "r²SCAN single point, 3 runs: from 5 s (14 atoms, 120 k-points, spin-polarised, light settings) to 12 s (7 atoms, 756 k-points) on 16 vCPUs (AMD EPYC), summing to 27 s.", "r²SCAN relaxation (7 atoms, 288 k-points, 6 steps): 14 s on 4 vCPUs (Intel Xeon 6975P-C).", "r²SCAN relaxation (7 atoms, 756 k-points, 5 steps): 19 s on 16 vCPUs (AMD EPYC).", "r²SCAN single point with band energies (7 atoms, 300 k-points, bands at 429 k-points): 11 s on 16 vCPUs (AMD EPYC).", "Together these used 22 vCPU-minutes."]}}